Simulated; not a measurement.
{"formula": "AgAlSe2", "space_group": "I-42d", "property": "an insulator's quasiparticle gap, as photoemission measures it", "method": {"name": "G₀W₀, starting from the crystal as relaxed in r²SCAN", "program": "dft", "settings": {"start": "HSE06"}, "as_run": ["G₀W₀ from HSE06, by the DFT code, on the structure that r²SCAN relaxed in the DFT code, with the screening's full dependence on frequency and without spin–orbit coupling or phonons."], "by_quantity": ["band gap, least direct gap: G₀W₀ from HSE06"], "in_general": "One step of many-body perturbation theory corrects a starting functional's band edges for screened exchange and correlation. Excitons, phonons and spin–orbit coupling, which usually lower absorption edges, are left out. Started from r²SCAN it averaged 0.1 eV above 24 simple solids' measured gaps, and started from HSE06 0.3, scattering by 0.2. Those tests extrapolated the basis, where this calculation takes the DFT code's correction for it, and their errors needn't hold where compact d or f levels form a band edge. The DFT code calculates the quasiparticle levels. Our own scripts extrapolate them in k-points, apply the DFT code's correction for the incomplete basis, interpolate the corrections onto the crystal's denser bands, and for heavy atoms may estimate spin–orbit coupling from its effect in r²SCAN."}, "notes": ["G₀W₀ from HSE06, by the DFT code, on the structure that r²SCAN relaxed in the DFT code, with the screening's full dependence on frequency and without spin–orbit coupling or phonons."], "caution": "Some of these results are doubtful; see the notes after them.", "values": {"band_gap_by_G₀W₀_from_HSE06_in_eV": 2.97, "least_direct_gap_by_G₀W₀_from_HSE06_in_eV": 2.97, "excess_of_the_least_direct_gap_over_the_band_gap_by_G₀W₀_from_HSE06_in_eV": 0}, "structure": {"cell": {"a": 6, "c": 10.939}, "sites": [["Ag", "4a", 0, 0, 0], ["Al", "4b", 0, 0, 0.5], ["Se", "8d", 0.2876, 0.25, 0.125]], "relaxed_in": "r²SCAN", "starting_structure": "a measured one from the Crystallography Open Database"}, "notes_on_the_results": {"notes": ["Band gap by G₀W₀: 2.97 eV, direct, at Γ.", "In HSE06, G₀W₀'s two edge states lie 2.31 eV apart. With bare exact exchange in place of HSE06's exchange and correlation they would lie 8.4 eV apart, so screening takes back 5.4 eV. The quasiparticles' weights Z are 0.79 at the top and 0.82 at the bottom.", "Convergence: 32 k-points, with the screening and the empty bands cut off at 100 eV, give an unconverged 2.71 eV between the final edge states. Extrapolating the mesh, from 16 and 32 points, changes that by +0.02 eV. The DFT code's own correction for the incomplete basis, taken from two further runs on that finer mesh, one without it and one with it and with the program's own choice of bands and screening cutoff, changes those states' separation by +0.24 eV. The numerical error is about ±0.25 eV, mostly from the basis. That error's share from the basis isn't measured for this crystal, but is taken as 40% of the correction, and at least 0.25 eV.", "The compact d levels of Ag converge very slowly with the basis in GW, so where they form a band edge, the gap rests on the DFT code's correction for that basis, and may be off by a few tenths of an eV. Spin–orbit coupling narrows r²SCAN's gap by 0.04 eV."], "on_the_method": {"caveats": ["The compact d levels of Ag converge very slowly with the basis in GW, so where they form a band edge, the gap rests on the DFT code's correction for that basis, and may be off by a few tenths of an eV.", "The numerical error is about ±0.25 eV, mostly from the basis. That error's share from the basis isn't measured for this crystal, but is taken as 40% of the correction, and at least 0.25 eV."], "uncertainty_of_the_calculation": {"band gap": "0.25 eV"}}}, "run_times": {"this_calculation": ["G₀W₀@HSE06 quasiparticle energies with their ground state, 2 runs (8 atoms, 501 bands, 100 eV screening cutoff): 56 s (16 k-points) and 1.8 min (32 k-points) on 4 vCPUs (AMD EPYC).", "G₀W₀@HSE06 quasiparticle energies without the basis correction, with their ground state (8 atoms, 32 k-points, 501 bands, 100 eV screening cutoff): 7.2 min on 4 vCPUs (Intel Xeon).", "G₀W₀@HSE06 quasiparticle energies with the basis correction, with their ground state (8 atoms, 32 k-points, 315 bands, 101 eV screening cutoff): 55 s on 4 vCPUs (Intel Xeon).", "r²SCAN single point with band energies, 2 runs (8 atoms, 75 k-points): 5 s (bands at 1 k-point) and 6 s (bands at 6 k-points) on 4 vCPUs (AMD EPYC).", "r²SCAN+SOC single point with band energies (8 atoms, 75 k-points, with a search for the band edges over many further k-points): 17 s on 16 vCPUs (AMD EPYC).", "Together these used 49 vCPU-minutes."]}}